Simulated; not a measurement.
{"formula": "In3ThCl7", "space_group": "Cm", "property": "effective masses", "method": {"name": "r²SCAN+rVV10 without spin–orbit coupling or phonons, as the bare bands' conductivity masses, averaged over each edge's carriers at 300 K", "program": "The DFT code and BoltzTraP2 26.3.1", "known_error": "We have no test on the bands of thorium, whose masses depend strongly on the functional."}, "notes": ["A carrier's mass is the harmonic mean over directions.", "The distance to the next band is the least at one k-point, among the states within 0.1 eV of the edge.", "In reality an actinide's 5f bands are much changed by spin–orbit coupling and by correlation, which are left out, so the figures for any edge that is made of them are only a rough guide.", "Coordinates of k are in the reciprocal axes of the conventional cell.", "The remaining notes are on the crystal's structure and ground state.", "The gap of a halide in r²SCAN+rVV10 is typically 25 to 35% too narrow, by our tests."], "caution": "The crystal's structure or ground state is in some doubt; see the notes after the results.", "values": {"electron_mass_mₑ": 0.93, "electron_masses_by_direction_mₑ": {"along b": 0.41, "normal to the ab plane": 2.1, "along a": 3.0}, "electron_density_of_states_mass_mₑ": 1.8, "effective_density_of_conduction_states_at_300_K_per_cm3": 6.2e+19, "conduction_bottom_at": "near k = (0.33, 0, −0.67)", "distance_to_the_next_conduction_band_eV": 0.26, "hole_mass_mₑ": 1.4, "hole_masses_by_direction_mₑ": {"along b": 0.83, "at 2° from [10−1]": 1.6, "at 17° from [101]": 2.8}, "hole_density_of_states_mass_mₑ": 1.6, "effective_density_of_valence_states_at_300_K_per_cm3": 5.2e+19, "valence_top_at": "Γ", "distance_to_the_next_valence_band_eV": 0.25}, "structure": {"cell": {"a": 10.801, "b": 9.206, "c": 8.877, "beta": 129.11}, "sites": [["In", "2a", 0, 0, 0], ["In", "4b", 0.0067, 0.3031, 0.3899], ["Th", "2a", 0.4217, 0, 0.8337], ["Cl", "2a", 0.1017, 0, 0.4734], ["Cl", "2a", 0.2532, 0, -0.0395], ["Cl", "2a", 0.64, 0, 0.7791], ["Cl", "4b", 0.1196, 0.3185, 0.1489], ["Cl", "4b", 0.3626, 0.2751, 0.67]], "relaxed_in": "r²SCAN+rVV10", "starting_structure": "a calculated one from the Alexandria database"}, "ground_state": {"method": "r²SCAN+rVV10", "program": "dft", "energy_above_hull_meV_per_atom": 50, "magnetic_order": "none"}, "notes_on_the_results": {"notes": ["The remaining notes are on the crystal's structure and ground state.", "The crystal's relaxation moved far from the starting structure."]}, "run_times": {"this_property": ["r²SCAN+rVV10 single point with band energies, 5 runs (11 atoms, 32 k-points): from 8 s (bands at 48 k-points) to 34 s (bands at 320 k-points) on 16 vCPUs (Intel Xeon), summing to 2.1 min.", "r²SCAN+rVV10 single point with band energies (11 atoms, 32 k-points, bands at 1 k-point): 13 s on 4 vCPUs (Intel Xeon).", "BoltzTraP2, band interpolation and Boltzmann transport (11 atoms, 6 bands, 557 irreducible k-points): 7 s on 4 vCPUs (AMD EPYC).", "Together these used 36 vCPU-minutes."]}}